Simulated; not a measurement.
{"material": "amorphous Ta₇₁Ge₅Te₂₄ oxide", "family": "optical oxide films and glasses", "design": {"base": "Ta", "second": "Te", "second_percent": 24, "third": "Ge", "third_percent": 5, "fourth": null, "fourth_percent": 0}, "nominal_atomic_percent": {"Ge": 1.49, "O": 70.19, "Ta": 21.16, "Te": 7.15}, "method": "One cell of this glass, which learned potentials quenched from the melt and DFT then relaxed. One cell's values scatter about the glass's. Springs kept the hot anions from pairing. So fast a quench leaves more disorder than a real glass has, and the composition may really crystallise or unmix. VASP then calculated the cells in r²SCAN+rVV10 at one k-point, without spin. A cell counts as relaxed if no force is over 0.15 eV/Å. A learned potential proposes how the ions follow a strain or a field, and directions in which it slides are pinned. That can leave one cell's modulus a fifth too high. The moduli are Voigt's averages, an upper bound. Neighbours are counted within 1.32 times the cation's usual distance to its three nearest anions, and their means are over the cations. The mean bond length averages each kind of bond's median. The formation energy is from the elements' crystals and molecules, whose runs had their own cutoff and k-meshes, with no correction. The electrons' responses are plain r²SCAN's. The spectrum is of independent electrons on a finer mesh, with the empty bands raised by HSE06's shift. Tauc's line is fitted where α is 30,000 to 200,000 per cm, and no gap is given where it ends well below the cells' lowest transitions. The index is at 633 nm, from ε∞ in a finite field, with that spectrum's dispersion.", "check_against_measurements": {"summary": "Against measurements on dense films and bulk glasses of oxides and oxynitrides, this method's mean error, and its root-mean-square error in a change, were: density 1% low and 5% (45 cases); Young's modulus 18% low and 21% (29 cases); index 1% high and 3% (34 cases); dielectric constant κ 3% low and 37% (76 cases); Tauc gap 13% low and 23% (31 cases, and 1 with no value). Over amorphous materials of all sorts, they were 1% high and 2% for 50 bond lengths, and 1% high and 13% for 53 coordination numbers. No formation energy or thermal conductivity was compared.", "properties": {"density": {"bar": "met", "least_change_taken_as_resolved": "12%"}, "Young's modulus": {"bar": "missed, with an error in a change of 21% (23% among films), against a bar of 11% and 64% for predicting no change", "least_change_taken_as_resolved": "26%"}, "refractive index": {"bar": "missed, with an error in a change of 4.1% among films, against a bar of 3.5% and 19% for predicting no change", "least_change_taken_as_resolved": "7%"}, "dielectric constant κ": {"bar": "missed, with an error in a change of 37% (45% among films), against a bar of 15% and 90% for predicting no change", "least_change_taken_as_resolved": "57%"}, "Tauc gap": {"bar": "missed, with an error in a change of 23%, against a bar of 9% and 39% for predicting no change", "least_change_taken_as_resolved": "26%"}, "mean bond length": {"bar": "missed, with an error in a change of 2.7% among films, against a bar of 2% and 22% for predicting no change", "least_change_taken_as_resolved": "4%"}, "mean coordination number": {"bar": "missed, with an error in a change of 13% (15% among films), against a bar of 10% and 69% for predicting no change", "least_change_taken_as_resolved": "17%"}}}, "atoms_in_the_cell": {"Ge": 1, "O": 73, "Ta": 22, "Te": 8}, "density_g_per_cm3": 6.84, "youngs_modulus_gpa": 74.316, "mean_coordination": 5.323, "mean_bond_length_angstrom": 1.962, "formation_energy_ev_per_atom": -2.532, "bulk_modulus_gpa": 67.753, "shear_modulus_gpa": 28.21, "failures": [], "structure_from_the_learned_potential": {"cubic_cell_side_angstrom": 11.476, "positions_angstrom": {"Ge": [[0.486, 8.967, 6.492]], "O": [[3.811, 8.494, 9.116], [6.501, 4.451, 1.105], [9.039, 9.456, 3.589], [7.86, 5.087, 9.688], [3.377, 6.079, 5.522], [11.256, 11.098, 0.951], [3.169, 4.774, 3.099], [9.89, 1.623, 11.35], [8.535, 3.903, 4.508], [5.032, 3.641, 9.626], [1.587, 4.115, 6.633], [7.775, 8.947, 5.896], [2.618, 1.648, 7.48], [1.821, 5.531, 8.943], [7.415, 1.577, 3.95], [6.63, 9.562, 1.472], [7.211, 7.201, 1.072], [6.709, 10.5, 4.007], [1.0, 2.13, 0.541], [8.746, 0.469, 1.808], [5.5, 1.648, 7.007], [8.478, 0.912, 9.366], [0.781, 7.221, 6.819], [5.303, 6.018, 10.446], [2.951, 6.605, 10.95], [10.571, 4.841, 6.326], [3.979, 11.199, 2.285], [3.973, 10.517, 10.888], [5.052, 6.133, 2.355], [8.803, 7.563, 10.242], [2.369, 3.192, 9.814], [3.818, 4.281, 0.314], [0.36, 1.7, 5.813], [0.929, 5.322, 4.319], [10.167, 8.559, 6.054], [6.749, 4.897, 6.615], [1.674, 9.057, 10.643], [10.216, 6.067, 8.549], [1.196, 6.191, 1.681], [1.052, 9.569, 4.915], [6.191, 0.518, 0.445], [11.358, 6.929, 10.749], [1.801, 0.372, 9.899], [4.24, 5.578, 8.181], [6.061, 3.78, 3.432], [5.545, 7.487, 6.223], [8.754, 3.014, 7.369], [6.383, 8.676, 10.373], [10.844, 7.495, 3.578], [1.398, 0.467, 3.141], [2.672, 0.189, 5.274], [11.079, 10.713, 6.577], [4.487, 3.921, 5.613], [8.712, 6.123, 3.039], [10.974, 1.347, 8.34], [0.005, 3.749, 8.519], [4.798, 1.306, 4.661], [9.736, 8.738, 1.044], [7.336, 2.607, 10.877], [4.725, 8.688, 3.684], [3.978, 2.367, 2.249], [8.255, 10.454, 10.959], [8.606, 0.009, 5.751], [4.471, 8.458, 0.89], [10.415, 0.225, 3.918], [8.641, 6.454, 5.755], [7.029, 7.744, 3.837], [9.085, 3.525, 1.785], [1.526, 9.593, 7.844], [4.976, 10.341, 6.128], [2.398, 2.643, 4.328], [1.051, 8.686, 1.659], [3.931, 11.087, 8.332]], "Ta": [[0.415, 5.523, 7.627], [6.483, 4.234, 10.635], [5.042, 10.59, 0.907], [0.928, 2.381, 7.456], [8.297, 11.452, 3.775], [1.365, 7.467, 0.133], [8.95, 7.647, 4.349], [7.92, 4.454, 2.714], [8.052, 0.807, 11.326], [5.8, 7.776, 2.338], [7.998, 8.67, 0.116], [3.203, 1.11, 3.496], [2.574, 4.433, 4.898], [4.761, 7.822, 10.543], [5.906, 9.095, 5.141], [4.571, 4.194, 2.025], [3.445, 4.902, 9.86], [4.079, 0.505, 6.708], [0.561, 0.027, 4.873], [2.615, 10.081, 9.297], [8.715, 4.593, 6.202], [5.001, 5.722, 6.524]], "Te": [[9.644, 5.884, 10.319], [9.125, 10.055, 6.85], [6.102, 2.634, 5.225], [2.545, 1.705, 11.008], [1.213, 6.961, 3.412], [9.573, 2.459, 9.024], [10.814, 1.414, 1.51], [10.91, 9.628, 2.24]]}}, "structure_relaxed_by_dft": {"cubic_cell_side_angstrom": 11.486, "positions_angstrom": {"Ge": [[0.482, 8.977, 6.482]], "O": [[3.77, 8.494, 9.109], [6.666, 4.457, 1.23], [9.056, 9.467, 3.556], [7.771, 5.069, 9.835], [3.401, 6.108, 5.458], [11.206, 11.119, 0.936], [3.195, 4.755, 3.056], [9.861, 1.645, 11.355], [8.525, 3.93, 4.643], [5.052, 3.7, 9.458], [1.591, 4.133, 6.615], [7.795, 9.01, 5.919], [2.55, 1.645, 7.498], [1.837, 5.515, 8.933], [7.448, 1.625, 3.937], [6.664, 9.554, 1.478], [7.266, 7.202, 1.06], [6.73, 10.544, 4.012], [0.945, 2.13, 0.51], [8.723, 0.498, 1.781], [5.439, 1.661, 7.055], [8.441, 0.997, 9.373], [0.698, 7.224, 6.879], [5.334, 6.094, 10.382], [2.964, 6.534, 10.993], [10.635, 4.779, 6.324], [4.017, 11.212, 2.307], [3.888, 10.463, 10.936], [5.088, 6.139, 2.377], [8.775, 7.574, 10.188], [2.423, 3.227, 9.986], [4.301, 4.251, 0.236], [0.338, 1.706, 5.71], [0.934, 5.322, 4.274], [10.166, 8.624, 6.033], [6.762, 4.983, 6.644], [1.619, 8.98, 10.603], [10.066, 5.866, 8.545], [1.078, 6.148, 1.638], [1.071, 9.545, 4.899], [6.169, 0.434, 0.403], [11.342, 6.831, 10.622], [1.757, 0.37, 9.916], [4.194, 5.671, 8.159], [6.101, 3.794, 3.513], [5.542, 7.535, 6.224], [8.732, 3.084, 7.46], [6.34, 8.759, 10.403], [10.859, 7.471, 3.584], [1.452, 0.455, 3.125], [2.669, 0.192, 5.286], [11.12, 10.745, 6.546], [4.506, 3.936, 5.634], [8.722, 6.09, 3.074], [10.896, 1.359, 8.256], [0.061, 3.71, 8.556], [4.824, 1.32, 4.693], [9.74, 8.745, 1.005], [7.199, 2.58, 10.961], [4.787, 8.737, 3.663], [4.022, 2.378, 2.256], [8.283, 10.473, 10.932], [8.651, 0.033, 5.73], [4.498, 8.438, 0.923], [10.432, 0.204, 3.862], [8.725, 6.517, 5.8], [7.064, 7.75, 3.875], [9.25, 3.445, 1.911], [1.51, 9.608, 7.839], [4.978, 10.374, 6.138], [2.432, 2.654, 4.333], [0.997, 8.637, 1.57], [3.906, 11.095, 8.377]], "Ta": [[0.385, 5.497, 7.668], [6.34, 4.212, 10.737], [5.019, 10.536, 0.917], [0.871, 2.378, 7.372], [8.316, 0.012, 3.762], [1.307, 7.374, 0.06], [8.993, 7.675, 4.348], [8.02, 4.383, 2.785], [8.017, 0.81, 11.319], [5.878, 7.774, 2.344], [7.997, 8.692, 0.078], [3.239, 1.122, 3.507], [2.578, 4.457, 4.876], [4.73, 7.853, 10.554], [5.93, 9.138, 5.144], [4.711, 4.192, 2.109], [3.49, 4.907, 9.818], [4.042, 0.489, 6.747], [0.575, 0.005, 4.834], [2.57, 10.075, 9.32], [8.739, 4.678, 6.305], [5.004, 5.77, 6.517]], "Te": [[9.527, 5.861, 10.348], [9.145, 10.11, 6.849], [6.102, 2.628, 5.318], [2.504, 1.663, 11.066], [1.194, 6.949, 3.349], [9.595, 2.496, 9.057], [10.763, 1.443, 1.509], [10.929, 9.637, 2.178]]}}, "run_times": ["melt and quench on the learned potential PET-MAD-S 1.6 (with VASP's single points, to correct its pressure), 6 runs (97 to 104 atoms): 4,640 to 14,236 s each on 4 vCPUs (Intel Xeon).", "r²SCAN+rVV10 relaxation in VASP, 6 runs (97 to 104 atoms): 920 to 3,133 s each on 16 vCPUs (AMD EPYC, Intel Xeon).", "r²SCAN response to a field in VASP, 4 runs (97 to 101 atoms): 2,239 to 4,932 s each on 16 vCPUs (AMD EPYC).", "r²SCAN+rVV10 force constants in VASP, 4 runs (97 to 101 atoms): 1,200 to 1,359 s each on 16 vCPUs (AMD EPYC, Intel Xeon).", "r²SCAN+rVV10 elastic constants in VASP, 6 runs (97 to 104 atoms): 1,432 to 3,602 s each on 16 vCPUs (AMD EPYC, Intel Xeon).", "HSE06 levels in VASP, 4 runs (97 to 101 atoms): 264 to 399 s each on 16 vCPUs (AMD EPYC).", "r²SCAN optical spectrum in VASP, 4 runs (97 to 101 atoms): 607 to 1,563 s each on 16 vCPUs (AMD EPYC).", "r²SCAN response to a field in VASP (again, by damped steps, as the Born charges had missed their sum rule), 2 runs (97 to 101 atoms): 4,685 to 6,623 s each on 16 vCPUs (AMD EPYC)."]}